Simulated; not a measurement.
{"formula": "SrAgZnSi2", "space_group": "I-4m2", "property": "electric field gradients and quadrupole couplings", "method": {"name": "r²SCAN", "program": "dft", "known_error": "In our tests on 74 crystals, 83 quadrupole couplings of various elements lay typically 10% from the measured ones, and within 25% four times in five, though small ones can be far off."}, "notes": ["The gradients are for atoms at rest. Vzz is the tensor's principal value of largest size. A coupling is the size of eQVzz/h, for the isotope's tabulated quadrupole moment Q (Stone, IAEA, INDC(NDS)-0833, 2021)."], "caution": "Some of these results are doubtful; see the notes after them.", "structure": {"cell": {"a": 4.313, "c": 10.517}, "sites": [["Sr", "2a", 0, 0, 0], ["Ag", "2c", 0, 0.5, 0.25], ["Zn", "2d", 0, 0.5, 0.75], ["Si", "4e", 0, 0, 0.3872]], "relaxed_in": "r²SCAN", "starting_structure": "a calculated one from the Open Quantum Materials Database"}, "values": {"sites": {"Sr": {"Vzz_1e21_V_per_m2": 1.84, "asymmetry": 0.0, "isotope": "87Sr", "quadrupole_coupling_size_MHz": 13.6, "highest_NQR_line_MHz": 2.27}, "Ag": {"Vzz_1e21_V_per_m2": -4.55, "asymmetry": 0.0}, "Zn": {"Vzz_1e21_V_per_m2": -2.78, "asymmetry": 0.0, "Vzz_axis": "along c", "isotope": "67Zn", "quadrupole_coupling_size_MHz": 8.21, "highest_NQR_line_MHz": 2.46}, "Si": {"Vzz_1e21_V_per_m2": 0.96, "asymmetry": 0.69}}}, "ground_state": {"method": "r²SCAN", "program": "dft", "energy_above_hull_meV_per_atom": 0, "magnetic_order": "none"}, "notes_on_the_results": {"notes": ["At Sr, Ag and Si, a coarser mesh of k-points may change the gradient by up to a quarter, or by 0.04 × 10²¹ V/m² where it is small."]}, "run_times": {"this_property": ["r²SCAN single point with electric field gradients, 2 runs (5 atoms): 20 s (1,944 k-points) and 38 s (4,000 k-points) on 4 vCPUs (AMD EPYC)."]}}